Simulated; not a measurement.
{"formula": "ScHfFe2", "space_group": "P4/mmm", "property": "plasma frequency and Fermi velocity", "method": {"name": "r²SCAN", "program": "The DFT code and BoltzTraP2 26.3.1", "known_error": "In our tests on 28 metals, its plasma frequencies missed the measured ones by 13% in the median and were mostly too high, most of all in the magnets Fe and FeSn, at 1.7 and 2.6 times the measured."}, "notes": ["BoltzTraP2 interpolated the bands from 275 irreducible k-points. The sums over the Fermi surface are at 300 K, without spin–orbit coupling, averaged over magnetic domains. The plasma frequency is Drude's, unscreened. All electrons are taken to have one mean free path λ, which isn't calculated. Correlations that make electrons heavier are left out.", "These are the figures of the magnetic order that is given, and can change much with that order.", "The remaining notes are on the crystal's structure and ground state.", "r²SCAN puts the magnetic metals Cr, Fe and Co too low in energy beside many of their compounds, so one that has been made can seem unstable, most of all where that element is among its competing phases.", "r²SCAN can give a metal moments that are too large, or that the real one lacks, and can choose the wrong order."], "caution": "The crystal's structure or ground state is in some doubt; see the notes after the results.", "structure": {"cell": {"a": 3.227, "c": 6.271}, "sites": [["Sc", "1a", 0, 0, 0], ["Hf", "1b", 0, 0, 0.5], ["Fe", "2h", 0.5, 0.5, 0.2687]], "relaxed_in": "r²SCAN", "starting_structure": "a calculated one from the Alexandria database"}, "values": {"plasma_frequency_eV": 3.27, "rms_fermi_velocity_1e5_m_per_s": 2.99, "resistivity_times_mean_free_path_1e-16_ohm_m2": 14.8, "lowest_plasma_frequency_eV": 3.13, "highest_plasma_frequency_eV": 3.54, "resistivity_times_mean_free_path_along_best_axis_1e-16_ohm_m2": 12.2, "resistivity_times_mean_free_path_along_worst_axis_1e-16_ohm_m2": 16.7}, "ground_state": {"method": "r²SCAN", "program": "dft", "energy_above_hull_meV_per_atom": 197, "magnetic_order": "antiferromagnetic"}, "notes_on_the_results": {"notes": ["The plasma frequency is 3.13 eV in the ab plane and 3.54 along c, with a root mean square of 3.27. On their own k-mesh, these sums have 0.75 states per eV and atom at the Fermi level.", "The resistivity times λ is 16.7 × 10⁻¹⁶ Ω m² in the ab plane and 12.2 along c, with a harmonic mean of 14.8.", "The remaining notes are on the crystal's structure and ground state.", "In its magnetic order, a distortion strains the crystal by up to 2.2%, which is averaged out in the structure that is given."]}, "run_times": {"this_property": ["r²SCAN single point with band energies, 3 runs (8 atoms, 1,600 k-points, spin-polarised): from 33 s (bands at 116 k-points) to 55 s (bands at 320 k-points) on 16 vCPUs (Intel Xeon), summing to 2.3 min.", "BoltzTraP2, band interpolation and Boltzmann transport, 2 runs (8 atoms, 16 bands): 4 s (116 irreducible k-points) and 5 s (275 irreducible k-points) on 4 vCPUs (AMD EPYC).", "Together these used 37 vCPU-minutes."]}}